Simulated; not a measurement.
{"what": "the C 1s, Si 2p and O 1s XPS lines at a defect", "defect": "interstitial C", "place": "4.7 Å into the amorphous SiO₂ from interface 1, 4H-SiC(11-20) under SiO₂", "stack": "SiO₂ on 4H-SiC(11-20)", "series": ["XPS lines: interstitial C in a stack of SiO₂ on 4H-SiC(11-20), by its depth at interface 1, 4H-SiC(11-20) under SiO₂"], "model": "The clean cell has 247 atoms and is 10.7 × 10.1 Å in the plane. It repeats 15 Å of 4H-SiC and 11 Å of amorphous SiO₂, with no vacuum. In the plane the 4H-SiC has r²SCAN's lattice constant (a = 3.078 Å). The film is one small, fully bonded network of about 2.2 g/cm³, which stands in for the glass. Interface 1 has seven Si–O, four C–Si and three C–O bonds to the film. Interface 2 has seven Si–O, five C–Si and two C–O bonds to the film. The cell is one of 48 networks that were annealed by switching bonds under a model of springs, with four H atoms on chosen sorts of site. The learned potential PET-MAD relaxed the lowest, and r²SCAN chose among eight for a low energy, a clean gap, a small field in the channel and a usual density. The cell was aged until 47 anneals and pushes with PET-MAD proposed nothing that r²SCAN put 0.01 eV lower. r²SCAN then relaxed its atoms and its period. A real interface has many local structures, and this is only one.", "method": "XPS binding energies by ΔSCF in VASP 6.6.1, with plane waves to 420 eV and PAW potentials, in the screened hybrid HSE06, the meta-GGA r²SCAN and the GGA PBEsol, each self-consistent. A binding energy is the total energy with one core electron taken from one atom, less the ground state's, with the atoms held. The valence electrons relax about the hole. The hole is spherical and has no spin, and the other core electrons are frozen, so there are no multiplets, spin–orbit splittings, satellites or widths. The structures were relaxed beforehand in our DFT code's HSE06. The runs have the one k-point (¼, ¼, ¼). The electron leaves the cell, and the hole's periodic images are removed by this study's own solution of Komsa and Pasquarello's model, with the layers' calculated optical permittivities. That leaves a lone hole at its nearest interface, with the thick layer on each side going on for ever, and with any layer of under 8.5 Å between them as it is. No layer has free carriers. The defect has the lowest form that a search found near its site, from starts that were built by rule or proposed by learned potentials. It's named as it was built, and its bonds show what it became. Only a few of the added and near atoms have a hole. Most near ones were picked for a bond to an added atom or for the largest change of their potential in our DFT code, so they aren't typical. Each charge has the spin that a search for lower electronic states found in our DFT code, and keeps it with the hole. Of the charges that stayed at the defect, those given are up to three that HSE06 has lowest as the Fermi level crosses the gap of 4H-SiC, with the one at its top, and the neutral one of a bare O vacancy. None under −4 was tried, and those over +4 only for some impurities and added protons. The defect's own images are removed by that model too, with static permittivities, and its cell is lined up with the clean stack at the far atoms. The PAW files are C, H, O and Si_GW. VASP's warning from BRMIX comes once, as a charged cell's run starts from neutral atoms' densities, and is harmless there. Where mixing didn't settle, a run went on by direct minimisation, and any error from FEXCP is that first try's.", "known_errors": "Against measurements, this study's HSE06 values (r²SCAN's at metals) were off on average by 0.32 eV (28.4%) in 55 shifts of atoms at interfaces or defects (with the right sign in 50 of the 51 of 0.3 eV or more), 0.33 eV (12.1%) in 16 shifts between layers (with the right sign in 16 of the 16 of 0.3 eV or more) and 0.42 eV (42% of a typical shift of 1 eV) in 38 lines counted from another element's or from a metal's Fermi level. Our marks are 25% with nine right signs in ten for each of the first two groups, and 0.5 eV for the third. By those, the first misses. Without GeO₂'s values, whose miss led us to change Ge's PAW file, the first group was 0.29 eV (26.6%) off, and the first misses. 49 more measured values have no calculated one. A measured peak's assignment to a bonding is itself often inferred, and some were measured on another shell, as Ga's and Ge's 3d. Of the shifts in the first two groups, Si's 36 were 0.20 eV (10.8%) off; O's 12 were 0.50 eV (32.1%) off. As a test of the frozen core, HSE06's shifts between gas molecules were set against all-electron ΔSCF in PySCF: C 1s was, on average over 6 shifts, 0.09 eV (2%) off, mostly too large; Si 2p was, on average over 5 shifts, 0.26 eV (12%) too large; O 1s was, on average over 15 shifts, 0.02 eV (1%) off. In r²SCAN, a cell of twice the area moved six shifts in three clean stacks by up to 0.04 eV (4% of a shift of 1 eV), and a 4 × 4 mesh of k-points by up to 0.01. A shift between two layers includes this model's interface dipole. Its error can only be judged from the band offsets, which have the functional's own error too. Over this study's defects the size checks average 0.02, 0.03 and 0.07 eV at charges 0, ±1 and ±2 (about 9, 3 and 6% of the initial-state changes), though far-reaching forms have none. At ±3 and ±4, where few have one, the correction for the defect's images averages 0.4 eV (25%). No higher charge has one, so those are the least sure. ", "notes": ["With the defect in charge +2, 9 bonds beyond the defect's own atoms have formed or broken, so the changes include a rearrangement of the stack.", "The Fermi levels given are this cell's. With the changes of HSE06's energies in a cell of twice the area, another charge is the lowest over 14% of the gap.", "An unpaired electron splits the lines of the atoms that it lies on, and the values are of the mean.", "No value is given where a run didn't converge or gave no result. That is so in HSE06 for C248 in charge +2 and C248 in charge 0.", "No value is given where the hole pulls an empty level under the filled ones, and draws electrons into it, which sudden photoemission need not do. That is so in r²SCAN and PBEsol for C248 in charge +2, C248 in charge 0 and C248 in charge −1.", "No value is given where it wasn't run, as r²SCAN's hole had drawn electrons into an empty level. That is so in HSE06 for C248 in charge −1."], "conventions": "A shift is positive where the binding energy is higher, and counts from a layer's mean line in the clean stack: C 1s and Si 2p from that of the 4H-SiC and O 1s from that of the amorphous SiO₂. A mean line is that of the layer's regular inner atoms, with their mean initial state and the mean screening of up to three of them. A shift's initial-state part is that of the core's Kohn–Sham level in the ground state, and its final-state part is the rest, which comes from how the hole is screened. Each binding energy is calculated as a difference from the same line in a gas, and put on an absolute scale by the measured C 1s at 290.91 eV in CH₄ (as given in Huang, J. Chem. Theory Comput., 20, 7990, 2024), Si 2p at 107.3 eV in SiH₄ (as given in Ozaki, arXiv:1607.05544, 2016) and O 1s at 539.9 eV in H₂O (as given in Huang, J. Chem. Theory Comput., 20, 7990, 2024). A shift uses no measured value. The valence edge of 4H-SiC is its bulk's, at the layer's middle in the clean stack, in each functional's own bands, and a crystal's includes spin–orbit coupling. Its distance from this cell's last filled level is our DFT code's, with r²SCAN's for PBEsol. A measurement from the Fermi level is higher by that level's height over the edge. An IAO charge is an atom's charge in our DFT code's intrinsic atomic orbitals, in HSE06, without the hole. Atoms keep their numbers in the clean stack. A depth counts from the plane that divides two layers, which an interface's own atoms can lie on either side of. Both interfaces are 4H-SiC(11-20) under SiO₂. Added atoms follow the last. A change is an atom's binding energy with the defect, less its own in the clean stack. Places in Å count from the defect's centre, with z across the layers. In the model of the images the defect is three Gaussian charges of either sign, at that centre and 4 Å above and below it, which add up to its own and are fitted to the far atoms' levels. A size check is what a cell of twice the area, relaxed again, would add to a line's initial-state part, going by the potential at that atom in our DFT code's HSE06. The values don't include it.", "mean_lines_of_the_clean_stack": [{"line": "Si 2p", "layer": "4H-SiC", "inner_atoms": 48, "of_which_a_hole_counts_in_the_mean": 1, "shift_eV": "the zero", "Si 2p binding energy from the valence edge of 4H-SiC, eV": {"HSE06": 99.23, "r²SCAN": 99.61, "PBEsol": 99.81}, "standard_deviation_of_their_initial_state_shifts_in_PBEsol_eV": 0.04, "slope_of_the_layer's_initial_state_shifts_along_z_in_PBEsol_eV_per_nm": -0.04, "part of the line that is screening by the other layers, in the continuum model, eV": 0.04}, {"line": "C 1s", "layer": "4H-SiC", "inner_atoms": 48, "of_which_a_hole_counts_in_the_mean": 1, "shift_eV": "the zero", "C 1s binding energy from the valence edge of 4H-SiC, eV": {"HSE06": 281.5, "r²SCAN": 281.83, "PBEsol": 282.27}, "standard_deviation_of_their_initial_state_shifts_in_PBEsol_eV": 0.05, "slope_of_the_layer's_initial_state_shifts_along_z_in_PBEsol_eV_per_nm": -0.04, "part of the line that is screening by the other layers, in the continuum model, eV": 0.04}, {"line": "Si 2p", "layer": "amorphous SiO₂", "inner_atoms": 14, "of_which_a_hole_counts_in_the_mean": 3, "shift_eV": {"HSE06": 2.46, "r²SCAN": 2.53, "PBEsol": 2.36}, "Si 2p binding energy from the valence edge of 4H-SiC, eV": {"HSE06": 101.69, "r²SCAN": 102.14, "PBEsol": 102.17}, "standard_deviation_of_their_initial_state_shifts_in_PBEsol_eV": 0.17, "slope_of_the_layer's_initial_state_shifts_along_z_in_PBEsol_eV_per_nm": -0.17, "part of the line that is screening by the other layers, in the continuum model, eV": -0.17}, {"line": "O 1s", "layer": "amorphous SiO₂", "inner_atoms": 26, "of_which_a_hole_counts_in_the_mean": 3, "shift_eV": "the zero", "O 1s binding energy from the valence edge of 4H-SiC, eV": {"HSE06": 530.8, "r²SCAN": 531.32, "PBEsol": 531.57}, "standard_deviation_of_their_initial_state_shifts_in_PBEsol_eV": 0.13, "slope_of_the_layer's_initial_state_shifts_along_z_in_PBEsol_eV_per_nm": -0.17, "part of the line that is screening by the other layers, in the continuum model, eV": -0.19}], "the_same_atoms_in_the_clean_stack": [{"atom": "Si188", "place": "3.3 Å into the amorphous SiO₂ from interface 2", "bonds_angstrom": {"O237": 1.607, "O244": 1.609, "O232": 1.612, "O234": 1.623}, "iao_charge": 1.85, "Si 2p shift, eV": {"HSE06": 2.41, "r²SCAN": 2.49, "PBEsol": 2.3}, "parts_of_PBEsol's_shift_eV": {"initial_state": 0.85, "final_state": 1.45}}, {"atom": "O238", "place": "3.8 Å into the amorphous SiO₂ from interface 1", "bonds_angstrom": {"Si187": 1.625, "Si172": 1.633}, "bond_angles_degrees": [142], "iao_charge": -0.92, "O 1s shift, eV": {"HSE06": 0.08, "r²SCAN": 0.09, "PBEsol": 0.08}, "parts_of_PBEsol's_shift_eV": {"initial_state": 0.2, "final_state": -0.12}}], "with_the_defect": [{"charge": "+2", "net_spin_moment_mu_B": 0, "Fermi levels at which our DFT code's HSE06 has it lowest of the charges that stayed at the defect, in eV over the valence edge of 4H-SiC where that layer comes nearest, in a gap of 3.13 eV": [0.0], "place": "3.9 Å into the amorphous SiO₂ from interface 1", "new_bonds_angstrom": {"Si166–O247": 1.88, "Si168–O215": 1.73, "Si172–C248": 1.91, "Si187–O243": 1.64, "Si190–O200": 1.64, "O238–C248": 1.37, "O245–C248": 1.2}, "broken_bonds_angstrom": {"Si166–O200": 3.39, "Si168–O243": 2.88, "Si172–O238": 2.87, "Si187–O245": 2.71, "Si190–O245": 3.6}, "atoms_with_a_hole": [{"atom": "C248", "which": "added", "place": "3.9 Å into the amorphous SiO₂ from interface 1", "bonds_angstrom": {"O245": 1.201, "O238": 1.368, "Si172": 1.909}, "bond_angles_degrees": [117, 121, 121], "iao_charge": 0.26, "size_check_eV": 0.12}, {"atom": "Si188", "which": "3.8 Å from the defect's centre", "place": "3.3 Å into the amorphous SiO₂ from interface 2", "bonds_angstrom": {"O232": 1.579, "O237": 1.601, "O244": 1.609, "O234": 1.617}, "iao_charge": 1.86, "Si 2p shift, eV": {"HSE06": 2.91, "r²SCAN": 2.99, "PBEsol": 2.8}, "parts_of_PBEsol's_shift_eV": {"initial_state": 1.36, "final_state": 1.44}, "change_eV": {"HSE06": 0.5, "r²SCAN": 0.5, "PBEsol": 0.5}, "parts_of_PBEsol's_change_eV": {"initial_state": 0.51, "final_state": -0.01}, "size_check_eV": 0.05}, {"atom": "O238", "which": "bonded to the added C", "place": "2.8 Å into the amorphous SiO₂ from interface 1", "bonds_angstrom": {"C248": 1.368, "Si187": 1.663}, "bond_angles_degrees": [114], "iao_charge": -0.62, "O 1s shift, eV": {"HSE06": 1.2, "r²SCAN": 1.17, "PBEsol": 1.15}, "parts_of_PBEsol's_shift_eV": {"initial_state": 1.61, "final_state": -0.46}, "change_eV": {"HSE06": 1.12, "r²SCAN": 1.08, "PBEsol": 1.07}, "parts_of_PBEsol's_change_eV": {"initial_state": 1.4, "final_state": -0.33}, "size_check_eV": 0.1}], "near_atoms_angstrom": {"C248": [0.0, 0.0, 0.0], "O245": [-0.68, -0.85, 0.5], "O238": [-0.42, 0.68, -1.11], "Si172": [1.59, 0.51, 0.93], "Si187": [-1.94, 0.25, -1.62], "O220": [1.36, 2.05, 1.34], "O237": [1.56, -0.26, 2.33], "O207": [2.96, 0.16, 0.15], "O236": [-1.85, -1.36, -1.91], "O219": [-2.98, 0.58, -0.46], "O210": [1.2, 3.27, -0.84], "Si184": [0.89, 3.46, 0.73], "Si188": [0.7, -0.41, 3.66], "H161": [0.01, 1.01, -3.8], "O243": [-2.31, 0.91, -3.08], "O232": [-0.13, -1.75, 3.56], "O203": [-0.65, 3.82, 1.0]}, "PBEsol's initial-state changes of the near atoms' lines, with no hole, eV": {"O245 1s": 0.65, "O238 1s": 1.4, "Si172 2p": 0.34, "Si187 2p": 0.93, "O220 1s": 0.82, "O237 1s": 0.6, "O207 1s": 0.66, "O236 1s": 0.87, "O219 1s": 0.79, "O210 1s": 0.52, "Si184 2p": 0.63, "Si188 2p": 0.51, "O243 1s": 1.23, "O232 1s": 0.41, "O203 1s": 0.62}}, {"charge": "0", "net_spin_moment_mu_B": 0, "place": "4.7 Å into the amorphous SiO₂ from interface 1", "new_bonds_angstrom": {"Si187–C248": 1.88, "Si190–C248": 1.92, "O245–C248": 1.22}, "broken_bonds_angstrom": {"Si187–O245": 2.6, "Si190–O245": 2.66}, "atoms_with_a_hole": [{"atom": "C248", "which": "added", "place": "4.7 Å into the amorphous SiO₂ from interface 1", "bonds_angstrom": {"O245": 1.22, "Si187": 1.88, "Si190": 1.924}, "bond_angles_degrees": [112, 113, 134], "iao_charge": -0.22, "size_check_eV": 0.0}, {"atom": "Si188", "which": "3.6 Å from the defect's centre", "place": "3.3 Å into the amorphous SiO₂ from interface 2", "bonds_angstrom": {"O244": 1.607, "O237": 1.608, "O232": 1.618, "O234": 1.62}, "iao_charge": 1.84, "Si 2p shift, eV": {"HSE06": 2.47, "r²SCAN": 2.54, "PBEsol": 2.35}, "parts_of_PBEsol's_shift_eV": {"initial_state": 0.94, "final_state": 1.41}, "change_eV": {"HSE06": 0.05, "r²SCAN": 0.06, "PBEsol": 0.05}, "parts_of_PBEsol's_change_eV": {"initial_state": 0.08, "final_state": -0.03}, "size_check_eV": 0.0}, {"atom": "O238", "which": "2.7 Å from the defect's centre", "place": "3.7 Å into the amorphous SiO₂ from interface 1", "bonds_angstrom": {"Si187": 1.632, "Si172": 1.635}, "bond_angles_degrees": [138], "iao_charge": -0.91, "O 1s shift, eV": {"HSE06": -0.07, "r²SCAN": -0.06, "PBEsol": -0.07}, "parts_of_PBEsol's_shift_eV": {"initial_state": 0.24, "final_state": -0.31}, "change_eV": {"HSE06": -0.15, "r²SCAN": -0.15, "PBEsol": -0.15}, "parts_of_PBEsol's_change_eV": {"initial_state": 0.04, "final_state": -0.19}, "size_check_eV": 0.03}], "near_atoms_angstrom": {"C248": [0.0, 0.0, 0.0], "O245": [0.92, -0.66, -0.46], "Si187": [-0.52, 1.4, -1.14], "Si190": [-0.47, -0.5, 1.8], "O238": [0.81, 2.34, -0.99], "O246": [-0.07, -2.06, 1.71], "O236": [-0.74, 0.84, -2.65], "O201": [-1.6, -2.35, -0.45], "O237": [1.83, 1.71, 1.43], "O219": [-1.89, 2.12, -0.72], "O232": [0.45, 0.2, 2.93], "O225": [-2.03, -0.28, 2.19], "Si172": [2.04, 2.55, 0.06], "Si183": [-0.88, -3.1, 0.8], "Si188": [1.23, 1.62, 2.91], "O216": [1.85, -2.32, -2.76], "Si176": [-3.35, 2.3, -0.06]}, "PBEsol's initial-state changes of the near atoms' lines, with no hole, eV": {"O245 1s": 0.08, "Si187 2p": -0.53, "Si190 2p": -0.41, "O238 1s": 0.04, "O246 1s": -0.03, "O236 1s": -0.05, "O201 1s": 0.15, "O237 1s": 0.15, "O219 1s": 0.11, "O232 1s": 0.14, "O225 1s": 0.15, "Si172 2p": 0.04, "Si183 2p": 0.03, "Si188 2p": 0.08, "O216 1s": -0.13, "Si176 2p": 0.03}}, {"charge": "−1", "net_spin_moment_mu_B": 1, "hirshfeld_spins_in_dft's_HSE06": {"O237": 0.14, "C248": 0.58}, "Fermi levels at which our DFT code's HSE06 has it lowest of the charges that stayed at the defect, in eV over the valence edge of 4H-SiC where that layer comes nearest, in a gap of 3.13 eV": [2.59, 3.13], "place": "4.5 Å into the amorphous SiO₂ from interface 2", "new_bonds_angstrom": {"Si180–O232": 1.67, "Si188–C248": 1.8, "Si190–C248": 1.84, "O237–C248": 1.35}, "broken_bonds_angstrom": {"Si188–O237": 2.8, "Si190–O232": 2.62}, "atoms_with_a_hole": [{"atom": "C248", "which": "added", "place": "4.5 Å into the amorphous SiO₂ from interface 2", "bonds_angstrom": {"O237": 1.355, "Si188": 1.8, "Si190": 1.836}, "bond_angles_degrees": [110, 124, 125], "iao_charge": -0.47, "size_check_eV": 0.0}, {"atom": "Si188", "which": "bonded to the added C", "place": "2.7 Å into the amorphous SiO₂ from interface 2", "bonds_angstrom": {"O244": 1.617, "O232": 1.626, "O234": 1.638, "C248": 1.8}, "iao_charge": 1.65, "Si 2p shift, eV": {"HSE06": 0.55, "r²SCAN": 0.6, "PBEsol": 0.49}, "parts_of_PBEsol's_shift_eV": {"initial_state": -0.64, "final_state": 1.13}, "change_eV": {"HSE06": -1.86, "r²SCAN": -1.89, "PBEsol": -1.82}, "parts_of_PBEsol's_change_eV": {"initial_state": -1.49, "final_state": -0.33}, "size_check_eV": 0.03}, {"atom": "O238", "which": "3.2 Å from the defect's centre", "place": "3.5 Å into the amorphous SiO₂ from interface 1", "bonds_angstrom": {"Si187": 1.625, "Si172": 1.627}, "bond_angles_degrees": [139], "iao_charge": -0.92, "O 1s shift, eV": {"HSE06": -0.36, "r²SCAN": -0.37, "PBEsol": -0.37}, "parts_of_PBEsol's_shift_eV": {"initial_state": -0.21, "final_state": -0.16}, "change_eV": {"HSE06": -0.44, "r²SCAN": -0.46, "PBEsol": -0.45}, "parts_of_PBEsol's_change_eV": {"initial_state": -0.42, "final_state": -0.03}, "size_check_eV": 0.02}], "near_atoms_angstrom": {"C248": [0.0, 0.0, 0.0], "O237": [1.06, 0.32, -0.79], "Si188": [-0.13, 0.39, 1.75], "Si190": [-1.34, -1.15, -0.49], "O232": [-0.82, -1.05, 2.08], "Si172": [1.14, 1.46, -1.92], "O245": [-1.58, -0.84, -2.08], "O244": [-1.07, 1.7, 1.89], "O234": [1.34, 0.69, 2.4], "O246": [-0.86, -2.7, -0.51], "O225": [-2.79, -0.97, 0.26], "O238": [-0.1, 1.24, -2.94], "O220": [0.99, 2.94, -1.29], "Si187": [0.46, -2.99], "O207": [2.64, 1.29, -2.52], "O219": [-2.76, 1.41, -2.57], "Si180": [-0.83, -1.72, 3.61]}, "PBEsol's initial-state changes of the near atoms' lines, with no hole, eV": {"O237 1s": 0.25, "Si188 2p": -1.49, "Si190 2p": -1.05, "O232 1s": -1.33, "Si172 2p": -0.36, "O245 1s": -0.9, "O244 1s": -0.79, "O234 1s": -0.76, "O246 1s": -0.58, "O225 1s": -0.54, "O238 1s": -0.42, "O220 1s": -0.12, "Si187 2p": -0.85, "O207 1s": -0.32, "O219 1s": -0.41, "Si180 2p": -0.84}}], "agreement_of_the_functionals_on_the_changes": {"margin": 0.1, "all methods": {"on_each_atom's_sign": {"agree": 5, "disagree": 0, "too_close_to_tell": 1}, "on_each_pair's_order": {"agree": 15, "disagree": 0}}, "r²SCAN against HSE06": {"on_each_atom's_sign": {"agree": 5, "disagree": 0, "too_close_to_tell": 1}, "on_each_pair's_order": {"agree": 15, "disagree": 0}, "mean_difference": -0.0133, "mean_absolute_difference_as_percent_of_the_mean_size": 2.4, "mean_absolute_difference_in_changes_between_atoms_as_percent_of_their_mean_size": 2.0}, "PBEsol against HSE06": {"on_each_atom's_sign": {"agree": 5, "disagree": 0, "too_close_to_tell": 1}, "on_each_pair's_order": {"agree": 15, "disagree": 0}, "mean_difference": -0.00333, "mean_absolute_difference_as_percent_of_the_mean_size": 2.4, "mean_absolute_difference_in_changes_between_atoms_as_percent_of_their_mean_size": 2.7}}, "median minutes for one hole on 32 CPUs, with each functional starting from the last one's orbitals": {"PBEsol": 2.6, "r²SCAN": 3.3, "HSE06": 14.1}, "run_times": ["single points of the ground state in VASP, in PBEsol, then r²SCAN, then HSE06, 4 runs (247 to 248 atoms): 1,082 to 2,862 s each on 32 vCPUs (AMD EPYC).", "single points with a core hole in VASP, in PBEsol, then r²SCAN, then HSE06, 18 runs (247 to 248 atoms): 949 to 4,003 s each on 32 vCPUs (AMD EPYC, Intel Xeon).", "single points with a core hole in VASP, in PBEsol, then r²SCAN, 2 runs (248 atoms): 755 to 902 s each on 32 vCPUs (AMD EPYC)."]}